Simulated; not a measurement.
{"series": "A molecule breaks one of a surface atom's bonds (the etchant: H₂O; the surface: Si₀.₅Ge₀.₅(100)-(2×1), with one H on each dimer atom; the site: 5; the bond: to *Si (a back bond); the atom's end groups: (OH)₃; the atom's bonds to the solid: 1; the earlier steps: 2 × H₂O)", "what_changes": "the proton's relay", "about": "These values are gathered from the members' own records, and the series may have further members that aren't given here. A pair of members is compared in the methods that have both. The methods disagree on it if two put it in opposite orders, each by more than any stated margin, and it's otherwise too close to tell if one is within that margin. Signs are counted likewise. A percentage is null where the mean size is within the margin. Agreement between methods doesn't show that they're right.", "quantities": [{"quantity": "the barrier from the lowest earlier minimum on the surface to the saddle, in eV", "methods_and_checks": ["Plane-wave PAW DFT on slabs in VASP 6.6.1, with no zero-point terms. A learned potential proposed the structures, r²SCAN+rVV10 converged them, and any other method is a single point on those. Where 17 saddles from the same search were set against experiments, mostly for small molecules on silicon and metals, r²SCAN+rVV10's energy from the gas was off by 0.38 eV on average (70% of their mean size), and too low in 16. Against seven measured activation energies of eliminations from silanes, halodisilanes and germanes in the gas, r²SCAN+rVV10 with zero-point terms was off by 0.18 eV on average (8%), and missed our mark on the changes between like reactions (0.28 eV off, or about 100% of their mean size). On those molecules ωB97M-V (7%) and CCSD(T) (5%) met our marks. The highest step of one atom's removal didn't predict the measured activation energies of eight whole etches of Si and SiO₂, and missed our mark. Three of those, all by halogens or their atoms, had a stage for which no path to a stable product was found, and the other five were off by 0.8 eV on average (about 80%). These checks, and any counts of repeated searches, are from calculations in our DFT code, another code. The quickest 26 of 28 steps that were searched afresh in both codes had the same sort of outcome, though in one a search found only a part of the path. Their r²SCAN+rVV10 barriers and other energies differed by a mean 0.018 eV (under 2%), and by at most 0.05 eV but for two reaction energies (0.13 and 0.28 eV), whose searches probably found different products. The other 2 weren't compared. RPBE has no dispersion term, so can put a state that dispersion binds, as it does a large adsorbed molecule, far too high. The methods' agreement is therefore also counted without it. A value “on a cluster” is a hybrid's on the slab, corrected to the named method on a cluster that is cut from it, and so isn't independent of that hybrid's."], "members": [{"member": "H₂O", "note": "Its own record lists a doubt. On its path the second molecule reacts by itself, and relays no proton, and the first only takes its place afterwards. Earlier steps left its group in a pit, and the value includes the relief of any strain there.", "r²SCAN+rVV10": 2.01, "CCSD(T) on a cluster": 2.17, "HSE06-D3(BJ)": 2.04, "rev-vdW-DF2": 2.01, "RPBE": 2.13, "ωB97M-V on a cluster": 2.09}, {"member": "none", "note": "Its own record lists a doubt. Earlier steps left its group in a pit, and the value includes the relief of any strain there.", "r²SCAN+rVV10": 1.98, "CCSD(T) on a cluster": 2.19, "HSE06-D3(BJ)": 1.99, "rev-vdW-DF2": 1.91, "RPBE": 1.8, "ωB97M-V on a cluster": 2.12}], "agreement": {"margin": 0.03, "all methods but CCSD(T) on a cluster and RPBE and ωB97M-V on a cluster": {"on_each_member's_sign": {"agree": 2, "disagree": 0}, "on_each_pair's_order": {"agree": 0, "disagree": 0, "too_close_to_tell": 1}}, "all methods": {"on_each_member's_sign": {"agree": 2, "disagree": 0}, "on_each_pair's_order": {"agree": 0, "disagree": 0, "too_close_to_tell": 1}}, "HSE06-D3(BJ) against r²SCAN+rVV10": {"on_each_member's_sign": {"agree": 2, "disagree": 0}, "on_each_pair's_order": {"agree": 0, "disagree": 0, "too_close_to_tell": 1}, "mean_difference": 0.02, "mean_absolute_difference_as_percent_of_the_mean_size": 1.0, "mean_absolute_difference_in_changes_between_members_as_percent_of_their_mean_size": null}, "rev-vdW-DF2 against r²SCAN+rVV10": {"on_each_member's_sign": {"agree": 2, "disagree": 0}, "on_each_pair's_order": {"agree": 0, "disagree": 0, "too_close_to_tell": 1}, "mean_difference": -0.035, "mean_absolute_difference_as_percent_of_the_mean_size": 1.8, "mean_absolute_difference_in_changes_between_members_as_percent_of_their_mean_size": null}, "CCSD(T) on a cluster against r²SCAN+rVV10": {"on_each_member's_sign": {"agree": 2, "disagree": 0}, "on_each_pair's_order": {"agree": 0, "disagree": 0, "too_close_to_tell": 1}, "mean_difference": 0.185, "mean_absolute_difference_as_percent_of_the_mean_size": 9.3, "mean_absolute_difference_in_changes_between_members_as_percent_of_their_mean_size": null}, "RPBE against r²SCAN+rVV10": {"on_each_member's_sign": {"agree": 2, "disagree": 0}, "on_each_pair's_order": {"agree": 0, "disagree": 0, "too_close_to_tell": 1}, "mean_difference": -0.03, "mean_absolute_difference_as_percent_of_the_mean_size": 7.5, "mean_absolute_difference_in_changes_between_members_as_percent_of_their_mean_size": null}, "ωB97M-V on a cluster against r²SCAN+rVV10": {"on_each_member's_sign": {"agree": 2, "disagree": 0}, "on_each_pair's_order": {"agree": 0, "disagree": 0, "too_close_to_tell": 1}, "mean_difference": 0.11, "mean_absolute_difference_as_percent_of_the_mean_size": 5.5, "mean_absolute_difference_in_changes_between_members_as_percent_of_their_mean_size": null}}}, {"quantity": "the largest rise on the whole way from the reactants to the products, any desorption included, in eV", "methods_and_checks": ["Plane-wave PAW DFT on slabs in VASP 6.6.1, with no zero-point terms. A learned potential proposed the structures, r²SCAN+rVV10 converged them, and any other method is a single point on those. Where 17 saddles from the same search were set against experiments, mostly for small molecules on silicon and metals, r²SCAN+rVV10's energy from the gas was off by 0.38 eV on average (70% of their mean size), and too low in 16. Against seven measured activation energies of eliminations from silanes, halodisilanes and germanes in the gas, r²SCAN+rVV10 with zero-point terms was off by 0.18 eV on average (8%), and missed our mark on the changes between like reactions (0.28 eV off, or about 100% of their mean size). On those molecules ωB97M-V (7%) and CCSD(T) (5%) met our marks. The highest step of one atom's removal didn't predict the measured activation energies of eight whole etches of Si and SiO₂, and missed our mark. Three of those, all by halogens or their atoms, had a stage for which no path to a stable product was found, and the other five were off by 0.8 eV on average (about 80%). These checks, and any counts of repeated searches, are from calculations in our DFT code, another code. The quickest 26 of 28 steps that were searched afresh in both codes had the same sort of outcome, though in one a search found only a part of the path. Their r²SCAN+rVV10 barriers and other energies differed by a mean 0.018 eV (under 2%), and by at most 0.05 eV but for two reaction energies (0.13 and 0.28 eV), whose searches probably found different products. The other 2 weren't compared. RPBE has no dispersion term, so can put a state that dispersion binds, as it does a large adsorbed molecule, far too high. The methods' agreement is therefore also counted without it. A value “on a cluster” is a hybrid's on the slab, corrected to the named method on a cluster that is cut from it, and so isn't independent of that hybrid's."], "members": [{"member": "H₂O", "note": "Its own record lists a doubt. On its path the second molecule reacts by itself, and relays no proton, and the first only takes its place afterwards. Earlier steps left its group in a pit, and the value includes the relief of any strain there.", "r²SCAN+rVV10": 2.01, "CCSD(T) on a cluster": 2.17, "HSE06-D3(BJ)": 2.04, "rev-vdW-DF2": 2.01, "RPBE": 2.13, "ωB97M-V on a cluster": 2.09}, {"member": "none", "note": "Its own record lists a doubt. Earlier steps left its group in a pit, and the value includes the relief of any strain there.", "r²SCAN+rVV10": 1.98, "CCSD(T) on a cluster": 2.19, "HSE06-D3(BJ)": 1.99, "rev-vdW-DF2": 1.91, "RPBE": 1.8, "ωB97M-V on a cluster": 2.12}], "agreement": {"margin": 0.03, "all methods but CCSD(T) on a cluster and RPBE and ωB97M-V on a cluster": {"on_each_member's_sign": {"agree": 2, "disagree": 0}, "on_each_pair's_order": {"agree": 0, "disagree": 0, "too_close_to_tell": 1}}, "all methods": {"on_each_member's_sign": {"agree": 2, "disagree": 0}, "on_each_pair's_order": {"agree": 0, "disagree": 0, "too_close_to_tell": 1}}, "HSE06-D3(BJ) against r²SCAN+rVV10": {"on_each_member's_sign": {"agree": 2, "disagree": 0}, "on_each_pair's_order": {"agree": 0, "disagree": 0, "too_close_to_tell": 1}, "mean_difference": 0.02, "mean_absolute_difference_as_percent_of_the_mean_size": 1.0, "mean_absolute_difference_in_changes_between_members_as_percent_of_their_mean_size": null}, "rev-vdW-DF2 against r²SCAN+rVV10": {"on_each_member's_sign": {"agree": 2, "disagree": 0}, "on_each_pair's_order": {"agree": 0, "disagree": 0, "too_close_to_tell": 1}, "mean_difference": -0.035, "mean_absolute_difference_as_percent_of_the_mean_size": 1.8, "mean_absolute_difference_in_changes_between_members_as_percent_of_their_mean_size": null}, "CCSD(T) on a cluster against r²SCAN+rVV10": {"on_each_member's_sign": {"agree": 2, "disagree": 0}, "on_each_pair's_order": {"agree": 0, "disagree": 0, "too_close_to_tell": 1}, "mean_difference": 0.185, "mean_absolute_difference_as_percent_of_the_mean_size": 9.3, "mean_absolute_difference_in_changes_between_members_as_percent_of_their_mean_size": null}, "RPBE against r²SCAN+rVV10": {"on_each_member's_sign": {"agree": 2, "disagree": 0}, "on_each_pair's_order": {"agree": 0, "disagree": 0, "too_close_to_tell": 1}, "mean_difference": -0.03, "mean_absolute_difference_as_percent_of_the_mean_size": 7.5, "mean_absolute_difference_in_changes_between_members_as_percent_of_their_mean_size": null}, "ωB97M-V on a cluster against r²SCAN+rVV10": {"on_each_member's_sign": {"agree": 2, "disagree": 0}, "on_each_pair's_order": {"agree": 0, "disagree": 0, "too_close_to_tell": 1}, "mean_difference": 0.11, "mean_absolute_difference_as_percent_of_the_mean_size": 5.5, "mean_absolute_difference_in_changes_between_members_as_percent_of_their_mean_size": null}}}, {"quantity": "the saddle's energy from the gas, in eV", "methods_and_checks": ["Plane-wave PAW DFT on slabs in VASP 6.6.1, with no zero-point terms. A learned potential proposed the structures, r²SCAN+rVV10 converged them, and any other method is a single point on those. Where 17 saddles from the same search were set against experiments, mostly for small molecules on silicon and metals, r²SCAN+rVV10's energy from the gas was off by 0.38 eV on average (70% of their mean size), and too low in 16. Against seven measured activation energies of eliminations from silanes, halodisilanes and germanes in the gas, r²SCAN+rVV10 with zero-point terms was off by 0.18 eV on average (8%), and missed our mark on the changes between like reactions (0.28 eV off, or about 100% of their mean size). On those molecules ωB97M-V (7%) and CCSD(T) (5%) met our marks. The highest step of one atom's removal didn't predict the measured activation energies of eight whole etches of Si and SiO₂, and missed our mark. Three of those, all by halogens or their atoms, had a stage for which no path to a stable product was found, and the other five were off by 0.8 eV on average (about 80%). These checks, and any counts of repeated searches, are from calculations in our DFT code, another code. The quickest 26 of 28 steps that were searched afresh in both codes had the same sort of outcome, though in one a search found only a part of the path. Their r²SCAN+rVV10 barriers and other energies differed by a mean 0.018 eV (under 2%), and by at most 0.05 eV but for two reaction energies (0.13 and 0.28 eV), whose searches probably found different products. The other 2 weren't compared. RPBE has no dispersion term, so can put a state that dispersion binds, as it does a large adsorbed molecule, far too high. The methods' agreement is therefore also counted without it. A value “on a cluster” is a hybrid's on the slab, corrected to the named method on a cluster that is cut from it, and so isn't independent of that hybrid's."], "members": [{"member": "H₂O", "note": "Its own record lists a doubt. On its path the second molecule reacts by itself, and relays no proton, and the first only takes its place afterwards. Earlier steps left its group in a pit, and the value includes the relief of any strain there.", "r²SCAN+rVV10": 1.0, "CCSD(T) on a cluster": 1.32, "HSE06-D3(BJ)": 1.1, "rev-vdW-DF2": 1.06, "RPBE": 1.67, "ωB97M-V on a cluster": 1.2}, {"member": "none", "note": "Its own record lists a doubt. Earlier steps left its group in a pit, and the value includes the relief of any strain there.", "r²SCAN+rVV10": 1.49, "CCSD(T) on a cluster": 1.77, "HSE06-D3(BJ)": 1.55, "rev-vdW-DF2": 1.47, "RPBE": 1.64, "ωB97M-V on a cluster": 1.69}], "agreement": {"margin": 0.03, "all methods but CCSD(T) on a cluster and RPBE and ωB97M-V on a cluster": {"on_each_member's_sign": {"agree": 2, "disagree": 0}, "on_each_pair's_order": {"agree": 1, "disagree": 0}}, "all methods": {"on_each_member's_sign": {"agree": 2, "disagree": 0}, "on_each_pair's_order": {"agree": 0, "disagree": 0, "too_close_to_tell": 1}}, "HSE06-D3(BJ) against r²SCAN+rVV10": {"on_each_member's_sign": {"agree": 2, "disagree": 0}, "on_each_pair's_order": {"agree": 1, "disagree": 0}, "mean_difference": 0.08, "mean_absolute_difference_as_percent_of_the_mean_size": 6.4, "mean_absolute_difference_in_changes_between_members_as_percent_of_their_mean_size": 8.2}, "rev-vdW-DF2 against r²SCAN+rVV10": {"on_each_member's_sign": {"agree": 2, "disagree": 0}, "on_each_pair's_order": {"agree": 1, "disagree": 0}, "mean_difference": 0.02, "mean_absolute_difference_as_percent_of_the_mean_size": 3.2, "mean_absolute_difference_in_changes_between_members_as_percent_of_their_mean_size": 16.3}, "CCSD(T) on a cluster against r²SCAN+rVV10": {"on_each_member's_sign": {"agree": 2, "disagree": 0}, "on_each_pair's_order": {"agree": 1, "disagree": 0}, "mean_difference": 0.3, "mean_absolute_difference_as_percent_of_the_mean_size": 24.1, "mean_absolute_difference_in_changes_between_members_as_percent_of_their_mean_size": 8.2}, "RPBE against r²SCAN+rVV10": {"on_each_member's_sign": {"agree": 2, "disagree": 0}, "on_each_pair's_order": {"agree": 0, "disagree": 0, "too_close_to_tell": 1}, "mean_difference": 0.41, "mean_absolute_difference_as_percent_of_the_mean_size": 32.9, "mean_absolute_difference_in_changes_between_members_as_percent_of_their_mean_size": 106.1}, "ωB97M-V on a cluster against r²SCAN+rVV10": {"on_each_member's_sign": {"agree": 2, "disagree": 0}, "on_each_pair's_order": {"agree": 1, "disagree": 0}, "mean_difference": 0.2, "mean_absolute_difference_as_percent_of_the_mean_size": 16.1, "mean_absolute_difference_in_changes_between_members_as_percent_of_their_mean_size": 0.0}}}, {"quantity": "the adsorption energy, in eV", "methods_and_checks": ["Plane-wave PAW DFT on slabs in VASP 6.6.1, with no zero-point terms. A learned potential proposed the structures, r²SCAN+rVV10 converged them, and any other method is a single point on those. Where 17 saddles from the same search were set against experiments, mostly for small molecules on silicon and metals, r²SCAN+rVV10's energy from the gas was off by 0.38 eV on average (70% of their mean size), and too low in 16. Against seven measured activation energies of eliminations from silanes, halodisilanes and germanes in the gas, r²SCAN+rVV10 with zero-point terms was off by 0.18 eV on average (8%), and missed our mark on the changes between like reactions (0.28 eV off, or about 100% of their mean size). On those molecules ωB97M-V (7%) and CCSD(T) (5%) met our marks. The highest step of one atom's removal didn't predict the measured activation energies of eight whole etches of Si and SiO₂, and missed our mark. Three of those, all by halogens or their atoms, had a stage for which no path to a stable product was found, and the other five were off by 0.8 eV on average (about 80%). These checks, and any counts of repeated searches, are from calculations in our DFT code, another code. The quickest 26 of 28 steps that were searched afresh in both codes had the same sort of outcome, though in one a search found only a part of the path. Their r²SCAN+rVV10 barriers and other energies differed by a mean 0.018 eV (under 2%), and by at most 0.05 eV but for two reaction energies (0.13 and 0.28 eV), whose searches probably found different products. The other 2 weren't compared. RPBE has no dispersion term, so can put a state that dispersion binds, as it does a large adsorbed molecule, far too high. The methods' agreement is therefore also counted without it. A value “on a cluster” is a hybrid's on the slab, corrected to the named method on a cluster that is cut from it, and so isn't independent of that hybrid's."], "members": [{"member": "H₂O", "note": "Its own record lists a doubt. On its path the second molecule reacts by itself, and relays no proton, and the first only takes its place afterwards. Earlier steps left its group in a pit, and the value includes the relief of any strain there.", "r²SCAN+rVV10": -1.01, "CCSD(T) on a cluster": -0.85, "HSE06-D3(BJ)": -0.95, "rev-vdW-DF2": -0.95, "RPBE": -0.46, "ωB97M-V on a cluster": -0.89}, {"member": "none", "note": "Its own record lists a doubt. Earlier steps left its group in a pit, and the value includes the relief of any strain there.", "r²SCAN+rVV10": -0.5, "CCSD(T) on a cluster": -0.41, "HSE06-D3(BJ)": -0.44, "rev-vdW-DF2": -0.45, "RPBE": -0.16, "ωB97M-V on a cluster": -0.43}], "agreement": {"margin": 0.03, "all methods but CCSD(T) on a cluster and RPBE and ωB97M-V on a cluster": {"on_each_member's_sign": {"agree": 2, "disagree": 0}, "on_each_pair's_order": {"agree": 1, "disagree": 0}}, "all methods": {"on_each_member's_sign": {"agree": 2, "disagree": 0}, "on_each_pair's_order": {"agree": 1, "disagree": 0}}, "HSE06-D3(BJ) against r²SCAN+rVV10": {"on_each_member's_sign": {"agree": 2, "disagree": 0}, "on_each_pair's_order": {"agree": 1, "disagree": 0}, "mean_difference": 0.06, "mean_absolute_difference_as_percent_of_the_mean_size": 7.9, "mean_absolute_difference_in_changes_between_members_as_percent_of_their_mean_size": 0.0}, "rev-vdW-DF2 against r²SCAN+rVV10": {"on_each_member's_sign": {"agree": 2, "disagree": 0}, "on_each_pair's_order": {"agree": 1, "disagree": 0}, "mean_difference": 0.055, "mean_absolute_difference_as_percent_of_the_mean_size": 7.3, "mean_absolute_difference_in_changes_between_members_as_percent_of_their_mean_size": 2.0}, "CCSD(T) on a cluster against r²SCAN+rVV10": {"on_each_member's_sign": {"agree": 2, "disagree": 0}, "on_each_pair's_order": {"agree": 1, "disagree": 0}, "mean_difference": 0.125, "mean_absolute_difference_as_percent_of_the_mean_size": 16.6, "mean_absolute_difference_in_changes_between_members_as_percent_of_their_mean_size": 13.7}, "RPBE against r²SCAN+rVV10": {"on_each_member's_sign": {"agree": 2, "disagree": 0}, "on_each_pair's_order": {"agree": 1, "disagree": 0}, "mean_difference": 0.445, "mean_absolute_difference_as_percent_of_the_mean_size": 58.9, "mean_absolute_difference_in_changes_between_members_as_percent_of_their_mean_size": 41.2}, "ωB97M-V on a cluster against r²SCAN+rVV10": {"on_each_member's_sign": {"agree": 2, "disagree": 0}, "on_each_pair's_order": {"agree": 1, "disagree": 0}, "mean_difference": 0.095, "mean_absolute_difference_as_percent_of_the_mean_size": 12.6, "mean_absolute_difference_in_changes_between_members_as_percent_of_their_mean_size": 9.8}}}, {"quantity": "the reaction energy, in eV", "methods_and_checks": ["Plane-wave PAW DFT on slabs in VASP 6.6.1, with no zero-point terms. A learned potential proposed the structures, r²SCAN+rVV10 converged them, and any other method is a single point on those. Where 17 saddles from the same search were set against experiments, mostly for small molecules on silicon and metals, r²SCAN+rVV10's energy from the gas was off by 0.38 eV on average (70% of their mean size), and too low in 16. Against seven measured activation energies of eliminations from silanes, halodisilanes and germanes in the gas, r²SCAN+rVV10 with zero-point terms was off by 0.18 eV on average (8%), and missed our mark on the changes between like reactions (0.28 eV off, or about 100% of their mean size). On those molecules ωB97M-V (7%) and CCSD(T) (5%) met our marks. The highest step of one atom's removal didn't predict the measured activation energies of eight whole etches of Si and SiO₂, and missed our mark. Three of those, all by halogens or their atoms, had a stage for which no path to a stable product was found, and the other five were off by 0.8 eV on average (about 80%). These checks, and any counts of repeated searches, are from calculations in our DFT code, another code. The quickest 26 of 28 steps that were searched afresh in both codes had the same sort of outcome, though in one a search found only a part of the path. Their r²SCAN+rVV10 barriers and other energies differed by a mean 0.018 eV (under 2%), and by at most 0.05 eV but for two reaction energies (0.13 and 0.28 eV), whose searches probably found different products. The other 2 weren't compared. RPBE has no dispersion term, so can put a state that dispersion binds, as it does a large adsorbed molecule, far too high. The methods' agreement is therefore also counted without it. A value “on a cluster” is a hybrid's on the slab, corrected to the named method on a cluster that is cut from it, and so isn't independent of that hybrid's. A relay comes back unchanged, so it can't change this energy. Any differences here only show which forms of the surface and the product each case's search found."], "members": [{"member": "H₂O", "note": "Its own record lists a doubt. On its path the second molecule reacts by itself, and relays no proton, and the first only takes its place afterwards. Earlier steps left its group in a pit, and the value includes the relief of any strain there.", "r²SCAN+rVV10": 0.06, "CCSD(T) on a cluster": 0.0, "HSE06-D3(BJ)": 0.18, "rev-vdW-DF2": 0.12, "RPBE": -0.66, "ωB97M-V on a cluster": 0.04}, {"member": "none", "note": "Its own record lists a doubt. Earlier steps left its group in a pit, and the value includes the relief of any strain there.", "r²SCAN+rVV10": 0.05, "CCSD(T) on a cluster": 0.0, "HSE06-D3(BJ)": 0.17, "rev-vdW-DF2": 0.12, "RPBE": -0.67, "ωB97M-V on a cluster": 0.04}], "agreement": {"margin": 0.03, "all methods but CCSD(T) on a cluster and RPBE and ωB97M-V on a cluster": {"on_each_member's_sign": {"agree": 2, "disagree": 0}, "on_each_pair's_order": {"agree": 0, "disagree": 0, "too_close_to_tell": 1}}, "all methods": {"on_each_member's_sign": {"agree": 0, "disagree": 2}, "on_each_pair's_order": {"agree": 0, "disagree": 0, "too_close_to_tell": 1}}, "HSE06-D3(BJ) against r²SCAN+rVV10": {"on_each_member's_sign": {"agree": 2, "disagree": 0}, "on_each_pair's_order": {"agree": 0, "disagree": 0, "too_close_to_tell": 1}, "mean_difference": 0.12, "mean_absolute_difference_as_percent_of_the_mean_size": 218.2, "mean_absolute_difference_in_changes_between_members_as_percent_of_their_mean_size": null}, "rev-vdW-DF2 against r²SCAN+rVV10": {"on_each_member's_sign": {"agree": 2, "disagree": 0}, "on_each_pair's_order": {"agree": 0, "disagree": 0, "too_close_to_tell": 1}, "mean_difference": 0.065, "mean_absolute_difference_as_percent_of_the_mean_size": 118.2, "mean_absolute_difference_in_changes_between_members_as_percent_of_their_mean_size": null}, "CCSD(T) on a cluster against r²SCAN+rVV10": {"on_each_member's_sign": {"agree": 0, "disagree": 0, "too_close_to_tell": 2}, "on_each_pair's_order": {"agree": 0, "disagree": 0, "too_close_to_tell": 1}, "mean_difference": -0.055, "mean_absolute_difference_as_percent_of_the_mean_size": 100.0, "mean_absolute_difference_in_changes_between_members_as_percent_of_their_mean_size": null}, "RPBE against r²SCAN+rVV10": {"on_each_member's_sign": {"agree": 0, "disagree": 2}, "on_each_pair's_order": {"agree": 0, "disagree": 0, "too_close_to_tell": 1}, "mean_difference": -0.72, "mean_absolute_difference_as_percent_of_the_mean_size": 1309.1, "mean_absolute_difference_in_changes_between_members_as_percent_of_their_mean_size": null}, "ωB97M-V on a cluster against r²SCAN+rVV10": {"on_each_member's_sign": {"agree": 2, "disagree": 0}, "on_each_pair's_order": {"agree": 0, "disagree": 0, "too_close_to_tell": 1}, "mean_difference": -0.015, "mean_absolute_difference_as_percent_of_the_mean_size": 27.3, "mean_absolute_difference_in_changes_between_members_as_percent_of_their_mean_size": null}}}]}